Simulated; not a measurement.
{"formula": "ScMg5Pd2", "space_group": "Immm", "property": "electric field gradients and quadrupole couplings", "method": {"name": "r²SCAN", "program": "our DFT code", "known_error": "In our tests on 74 crystals, 83 quadrupole couplings of various elements lay typically 10% from the measured ones, and within 25% four times in five, though small ones can be far off."}, "notes": ["The gradients are for atoms at rest. Vzz is the tensor's principal value of largest size. A coupling is the size of eQVzz/h, for the isotope's tabulated quadrupole moment Q (Stone, IAEA, INDC(NDS)-0833, 2021). A site's number counts its element's sites in the structure's order.", "The gradient at Pd is what is left of large parts that cancel. In our repeats of gradients over 0.3 × 10²¹ V/m² that passed our other checks, our DFT code's and VASP's sizes differed by over a quarter at 3 of 36 sites of Pd and 12 of 55 of Pt."], "caution": "Some of these results are doubtful; see the notes after them.", "values": {"sites": {"Sc": {"Vzz_1e21_V_per_m2": 4.62, "asymmetry": 0.04, "Vzz_axis": "along b", "isotope": "45Sc", "quadrupole_coupling_size_MHz": 24.6, "highest_NQR_line_MHz": 5.27}, "Mg1": {"Vzz_1e21_V_per_m2": -0.94, "asymmetry": 0.13, "isotope": "25Mg", "quadrupole_coupling_size_MHz": 4.52, "highest_NQR_line_MHz": 1.35}, "Mg2": {"Vzz_1e21_V_per_m2": -0.9, "asymmetry": 0.18, "isotope": "25Mg", "quadrupole_coupling_size_MHz": 4.34, "highest_NQR_line_MHz": 1.29}, "Pd": {"Vzz_1e21_V_per_m2": 1.64, "asymmetry": 0.54, "isotope": "105Pd", "quadrupole_coupling_size_MHz": 26.2, "highest_NQR_line_MHz": 7.48}}}, "structure": {"cell": {"a": 3.407, "b": 8.707, "c": 10.574}, "sites": [["Sc", "2a", 0, 0, 0], ["Mg", "2d", 0.5, 0, 0.5], ["Mg", "8l", 0, 0.2026, 0.3527], ["Pd", "4j", 0.5, 0, 0.2211]], "relaxed_in": "r²SCAN", "starting_structure": "a calculated one from the Alexandria database"}, "ground_state": {"method": "r²SCAN", "program": "our DFT code", "energy_above_hull_meV_per_atom": 105, "magnetic_order": "none"}, "notes_on_the_results": {"notes": ["At Mg1, Mg2 and Pd, a coarser mesh of k-points may change the gradient by up to a quarter, or by 0.04 × 10²¹ V/m² where it is small."]}, "run_times": {"this_property": ["Our DFT code, r²SCAN single point with electric field gradients, 2 runs (8 atoms): 5 s (1,200 k-points) and 17 s (2,592 k-points) on 16 vCPUs."]}}